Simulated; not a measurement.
{"formula": "C10H18CuN4O14P4", "space_group": "P-1", "property": "relaxed structure and formation energy", "method": {"name": "r²SCAN+rVV10", "program": "dft", "known_error": "On molecular and organic crystals with hydrogen in our tests, none with a Hubbard U, it put 14 formation energies 0.1 eV per atom below their measured enthalpies, and made volumes 5% too small, on average. Its competing phases and elements may have used any of our builds. Put on one zero, their energies agreed within 0.13 meV per atom in nine of ten, but about one magnetic run in fifty ended in another state."}, "notes": ["The hull is built from a list of measured and predicted phases of these elements, in the same method. Most of those were relaxed by a learned potential and then loosely by DFT, which in a few left the potential's cell as it was.", "In our tests the cohesive energies of 22 transition metals missed by 0.4 eV per atom on average, and a compound carries its elements' errors in proportion.", "The formation energy leaves out zero-point energy, which matters with so much hydrogen, and in our tests those of compounds rich in N–H bonds lay 0.06 to 0.19 eV per atom below their measured enthalpies.", "The cohesive energy is relative to free atoms, and not to free molecules.", "An organic compound can lie far above the hull and still keep, since its bonds change only over high barriers.", "The groups are judged by their atoms' distances, and leave out bonds to metals.", "A label such as N1 counts that element's sites, in the structure's order.", "The formation energy is relative to N₂ molecules, H₂ molecules, fcc Cu, graphite, black P (measured enthalpies usually start from red P or else from white P, which lies higher) and O₂ molecules.", "Our list of phases has no other structure of this formula, so none was compared.", "r²SCAN binds monovalent Cu in oxides too weakly against divalent Cu and the metal, by about 0.1 eV for each Cu atom in our test against measurement. So it makes Cu₂O unstable against CuO and Cu, though the real one is stable.", "Without a U, the gap in r²SCAN+rVV10 of a compound with moments on an open d shell can be several times too narrow.", "r²SCAN+rVV10 can choose the wrong magnetic order, or give one to a crystal that really has none."], "caution": "Some of these results are doubtful; see the notes after them.", "structure": {"cell": {"a": 5.929, "b": 8.4, "c": 9.969, "alpha": 81.32, "beta": 79.11, "gamma": 82.5}, "sites": [["N", "2i", 0.0936, 0.628, 0.275], ["N", "2i", 0.227, 0.3791, 0.3236], ["H", "2i", 0.0059, 0.7308, 0.2295], ["H", "2i", 0.0499, 0.4489, 0.1517], ["H", "2i", 0.1923, 0.1751, 0.2398], ["H", "2i", 0.1981, 0.7252, 0.4376], ["H", "2i", 0.2406, 0.1398, 0.4132], ["H", "2i", 0.3644, 0.4018, 0.5029], ["H", "2i", 0.3957, 0.4438, 0.9213], ["H", "2i", 0.3931, 0.8441, 0.5473], ["H", "2i", 0.4662, 0.8398, 0.0952], ["Cu", "1a", 0, 0, 0], ["C", "2i", 0.1147, 0.4815, 0.2365], ["C", "2i", 0.1949, 0.6201, 0.3889], ["C", "2i", 0.2798, 0.4632, 0.4201], ["C", "2i", 0.2905, 0.2077, 0.3117], ["C", "2i", 0.4483, 0.8333, 0.7361], ["P", "2i", 0.3395, 0.7133, 0.9], ["P", "2i", 0.3998, 0.0526, 0.7498], ["O", "2i", 0.0954, 0.7838, 0.9524], ["O", "2i", 0.1542, 0.0954, 0.8254], ["O", "2i", 0.3143, 0.8034, 0.6405], ["O", "2i", 0.3274, 0.5411, 0.862], ["O", "2i", 0.4194, 0.9262, 0.1586], ["O", "2i", 0.4436, 0.1413, 0.6076], ["O", "2i", 0.4888, 0.2924, 0.0036]], "relaxed_in": "r²SCAN+rVV10", "before_relaxation": {"source": "a measured one from the Crystallography Open Database", "space_group": "P-1", "cell": {"a": 6.019, "b": 8.509, "c": 10.039, "alpha": 80.65, "beta": 78.58, "gamma": 81.68}, "sites": [["N", "2i", 0.0874, 0.6255, 0.2777], ["N", "2i", 0.2261, 0.3795, 0.3215], ["H", "2i", 0.0166, 0.7112, 0.2402], ["H", "2i", 0.0511, 0.457, 0.1667], ["H", "2i", 0.208, 0.1795, 0.245], ["H", "2i", 0.2084, 0.7, 0.4327], ["H", "2i", 0.2453, 0.1464, 0.3977], ["H", "2i", 0.3644, 0.4198, 0.4848], ["H", "2i", 0.3856, 0.4771, 0.9183], ["H", "2i", 0.3889, 0.823, 0.5663], ["H", "2i", 0.4711, 0.8555, 0.113], ["Cu", "1a", 0, 0, 0], ["C", "2i", 0.1086, 0.482, 0.2391], ["C", "2i", 0.1964, 0.6159, 0.3869], ["C", "2i", 0.2824, 0.4624, 0.4152], ["C", "2i", 0.2908, 0.2091, 0.3091], ["C", "2i", 0.4517, 0.8337, 0.74], ["P", "2i", 0.3418, 0.7146, 0.9027], ["P", "2i", 0.4019, 0.0509, 0.7516], ["O", "2i", 0.1035, 0.7879, 0.9549], ["O", "2i", 0.1606, 0.0957, 0.8259], ["O", "2i", 0.3177, 0.8056, 0.6447], ["O", "2i", 0.3265, 0.5468, 0.8652], ["O", "2i", 0.4214, 0.9297, 0.1575], ["O", "2i", 0.4507, 0.1376, 0.6107], ["O", "2i", 0.4899, 0.2939, 0.0022]]}}, "values": {"formation_energy_eV_per_atom": -0.842, "energy_above_hull_meV_per_atom": 211, "cohesive_energy_eV_per_atom": 4.69, "band_gap_eV": 2.04, "gap_is_direct": false, "least_direct_gap_eV": 2.16, "density_g_per_cm3": 2.1, "volume_Å3_per_atom": 9.4, "magnetic_order": "ferromagnetic", "kind_of_order_is_decided_in_this_method": false, "net_moment_μB_per_formula_unit": 1.0, "covalent_groups_of_non_metals_per_formula_unit": {"C5H9N2O7P2": 2}, "dimensions_of_bonding": 0, "is_polar": false, "nearest_neighbours_Å": {"H–O": 0.99, "N–H": 1.04, "H–C": 1.07, "N–C": 1.33, "C–O": 1.42, "P–O": 1.49, "Cu–O": 1.92}, "neighbours": {"N1": "1 H at 1.04 Å and 2 C at 1.33 and 1.37 Å (C–N–C 109°)", "N2": "3 C (1 at 1.33, 1 at 1.38 and 1 at 1.46 Å)", "H1": "1 N at 1.04 Å, facing 1 O at 1.71 Å (N–H···O 173°)", "H2, H3, H4, H5 and H6": "1 C at 1.07 to 1.09 Å", "H7, H8 and H9": "1 O at 0.99 to 1.02 Å, facing 1 O at 1.51 to 1.66 Å (O–H···O 164 to 176°)", "Cu": "4 O (2 at 1.92 and 2 at 1.93 Å) [CuO₄ square]", "C1": "1 H at 1.08 Å and 2 N at 1.33 Å (N–C–N 108°)", "C2 and C3": "1 H at 1.07 to 1.08 Å, 1 C at 1.36 Å and 1 N at 1.37 to 1.38 Å (C–C–N 106 to 107°)", "C4": "2 H at 1.09 Å (109° apart), 1 N at 1.46 Å and 1 C at 1.54 Å (N–C–C 113°)", "C5": "1 O at 1.42 Å, 1 C at 1.54 Å (O–C–C 113°) and 2 P at 1.84 and 1.85 Å", "P1 and P2": "3 O at 1.49 to 1.58 Å and 1 C at 1.84 to 1.85 Å", "O1 and O2": "1 P at 1.52 to 1.53 Å and 1 Cu at 1.92 to 1.93 Å (P–O–Cu 127 to 129°)", "O3": "1 H at 0.99 Å and 1 C at 1.42 Å", "O4 and O5": "1 H at 1.01 to 1.02 Å and 1 P at 1.56 to 1.58 Å", "O6": "1 P at 1.49 Å", "O7": "1 H at 1.51 Å (bonded to another atom) and 1 P at 1.52 Å"}, "lowest_mixture_of_other_formulas": [{"formula": "NH4H2PO4", "space_group": "Fdd2", "share_of_atoms": 0.423, "formation_energy_eV_per_atom": -1.296, "structure_is_from": "the Materials Project"}, {"formula": "(NH4)4P4O12", "space_group": "Cmce", "share_of_atoms": 0.318, "formation_energy_eV_per_atom": -1.334, "structure_is_from": "the Materials Project"}, {"formula": "C", "share_of_atoms": 0.196}, {"formula": "Cu2P2O7", "space_group": "C2/c", "share_of_atoms": 0.043, "formation_energy_eV_per_atom": -1.849, "structure_is_from": "the Materials Project"}, {"formula": "Cu", "share_of_atoms": 0.012}, {"formula": "N2", "space_group": "P4_2/mnm", "share_of_atoms": 0.008, "formation_energy_eV_per_atom": -0.047, "structure_is_from": "the Materials Project"}], "energy_above_that_mixture_meV_per_atom": 211}, "measured": ["Measured at an unlisted temperature: a = 6.019 Å, b = 8.509 Å, c = 10.039 Å, α = 80.65°, β = 78.58° and γ = 81.68° (Cao et al., Dalton Transactions, 2008; COD 7004316). The relaxed volume is 3.0% smaller. In the measured cell, the relaxed fractional coordinates put every atom but H within 0.08 Å of its measured place, and every H within 0.28 Å. A measured place of H is often rough, above all where it was found with X-rays, which hardly see H and put it too near the atom that it is bonded to."], "notes_on_the_results": {"notes": ["DFT reaches this structure both by itself and after a learned potential has taken the relaxation's first steps. No distortion of lower symmetry was looked for, except any that an order of spins or orbitals brings, so the crystal may be unstable against one.", "The lowest orders that were compared lie within 1 meV per magnetic atom of each other, so in this method the crystal would order only below about 10 K, if at all, unless other pairs of spins couple more strongly.", "Through its 4 O, Cu shares corners with 4 P. Through its 3 O, each P shares a corner with 1 Cu. That count leaves out N and C.", "The strongest bonds, judged by their lengths, form separate CuC₁₀P₄O₁₄N₄H₁₈ groups, and the shortest contact between those is H–O at 1.51 Å. Between atoms other than H it is O–O at 2.52 Å.", "The magnetic order is undecided, since the lowest states are too close to rank with confidence.", "The band gap runs from the top of the valence bands at the zone-boundary point k = (0, 0, 0.5) in the majority spin to the bottom of the conduction bands at the zone-boundary point k = (0, 0.5, 0.5) in the other. The least direct gap within one spin lies at the zone-boundary point k = (0, 0, 0.5). Here k is in the reciprocal axes of the conventional cell."]}, "run_times": {"relaxation_and_ground_state": ["The learned potential PET-MAD, first guess at the structure, which DFT may not use (51 atoms): 29 s on 4 vCPUs (Intel Xeon).", "r²SCAN+rVV10 single point, 16 runs: from 6 s (51 atoms, 16 k-points, light settings) to 27 s (51 atoms, 16 k-points, spin-polarised, light settings) on 16 vCPUs, summing to 3.6 min.", "r²SCAN+rVV10 relaxation, 6 runs (spin-polarised): from 42 s (51 atoms, 90 k-points, 2 steps) to 2.1 min (51 atoms, 96 k-points, 2 steps) on 16 vCPUs, summing to 8.0 min.", "r²SCAN+rVV10 single point with band energies, 2 runs (51 atoms, 96 k-points, spin-polarised): 45 s (bands at 29 k-points) and 75 s (bands at 90 k-points) on 16 vCPUs (AMD EPYC).", "Together these used 3.7 vCPU-hours."]}}